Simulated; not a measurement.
{"formula": "ScCoIr2Ga4", "space_group": "R-3m", "property": "magnetic ground state among collinear orders", "method": {"name": "r²SCAN", "program": "dft", "known_error": "On metals of V to Ni other than oxides and halides in our tests, it told rightly whether a magnet has a net moment or is an antiferromagnet in 82 of 96, made strong magnets' net moments 14% too large on average, and gave moments to 13 of 22 that have no magnetic order. Its competing phases and elements may have used any of our builds. Put on one zero, their energies agreed within 0.13 meV per atom in nine of ten, but about one magnetic run in fifty ended in another state."}, "notes": ["The moments are spins alone, and a site's is that within a sphere whose radius is about 0.4 of its atom's shortest bond.", "The values with spin–orbit coupling rest on a further run, with no atom moved and the spins started along c. All the others leave it out.", "r²SCAN puts the magnetic metals Cr, Fe and Co too low in energy beside many of their compounds, so one that has been made can seem unstable, most of all where that element is among its competing phases.", "Plain r²SCAN's moments in the antiferromagnetic metals that we tested were about right where the measured ones are large, but 1 to 2 μB too high where those are about 2 μB or less. Plain r²SCAN also gives moments, small or large, to many metals that have no magnetic order."], "caution": "Some of these results are doubtful; see the notes after them.", "values": {"magnetic_order": "antiferromagnetic", "kind_of_order_is_decided_in_this_method": true, "net_moment_μB_per_formula_unit": 0.0, "site_moments_μB": {"Sc": [0.08, -0.08], "Co": [1.32, -1.32]}, "with_spin_orbit": {"sizes_of_spin_moments_μB": {"Co": 1.32}}, "without_it_on_the_same_k_points": {"sizes_of_spin_moments_μB": {"Co": 1.32}}, "list_of_orders": [{"order": "the ground state's order (spins opposed in 2/3 of the Co–Co pairs at 4.20 Å, 2/3 at 7.28 Å and 2/3 at 8.10 Å)", "energy_meV_per_magnetic_atom": -45}, {"order": "spins opposed in 2/3 of the Co–Co pairs at 4.20 Å, 1/3 at 7.28 Å and 1/3 at 8.10 Å", "energy_meV_per_magnetic_atom": -22}, {"order": "spins opposed in 2/3 of the Co–Co pairs at 4.20 Å, 2/3 at 7.28 Å and 1/3 at 8.10 Å", "energy_meV_per_magnetic_atom": -18.8}, {"order": "parallel spins", "energy_meV_per_magnetic_atom": 0}]}, "structure": {"cell": {"a": 4.177, "c": 23.696}, "sites": [["Sc", "3a", 0, 0, 0], ["Co", "3b", 0, 0, 0.5], ["Ir", "6c", 0, 0, 0.2438], ["Ga", "6c", 0, 0, 0.133], ["Ga", "6c", 0, 0, 0.3943]], "relaxed_in": "r²SCAN", "starting_structure": "a calculated one from the Alexandria database"}, "ground_state": {"method": "r²SCAN", "program": "dft", "energy_above_hull_meV_per_atom": 104}, "notes_on_the_results": {"notes": ["By their coarse meshes of k-points, the list's energies can be several meV off.", "Spins are opposed in 2/3 of the Co–Co pairs at 4.18 Å. The spins form alternating (012) layers, 3.5 Å apart.", "This is the lowest state found from six collinear starts. The list's distances and energies, per Co, are from rougher runs with fewer k-points, on the structure relaxed from parallel spins. With the two compared states relaxed and with the full k-points, this state lies 43 meV per Co below parallel spins. The list leaves out further states, from +38 up.", "In its magnetic order, a distortion strains the crystal by up to 0.7%, which is averaged out in the structure that is given."]}}